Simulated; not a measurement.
{"formula": "PbS", "space_group": "Fm-3m", "property": "the optical frequencies, with the atoms that move in each", "method": {"name": "lattice dynamics at Γ, starting from the crystal as relaxed in OFR2", "program": "VASP 6.6.1", "run_in": "OFR2", "as_run": ["VASP calculated the vibrations at Γ from displacements in OFR2, for the relaxed crystal."], "in_general": "The harmonic frequencies at the zone centre of the primitive cell are calculated in the ground state's own method and magnetic order, for a metal or an insulator. They leave out the longitudinal shift, anharmonicity and the rest of the zone, so they can't show that a crystal is stable. Against 15 or more crystals' measurements, r²SCAN's and HSE06's highest frequency was typically 2 or 3% off, more if soft. Our DFT code gives the force constants, or VASP the forces on displaced atoms, from which our own scripts take them. The scripts impose the crystal's symmetry and the acoustic sum rule, and find the modes."}, "notes": ["VASP calculated the vibrations at Γ from displacements in OFR2, for the relaxed crystal."], "structure": {"cell": {"a": 5.912}, "sites": [["Pb", "4a", 0, 0, 0], ["S", "4b", 0.5, 0.5, 0.5]], "relaxed_in": "OFR2", "starting_structure": "a measured one from the Crystallography Open Database"}, "values": {"lowest_optical_vibration_at_Γ_in_cm⁻¹": 66, "highest_vibration_at_Γ_without_the_longitudinal_shift_in_cm⁻¹": 66}, "notes_on_the_results": {"notes": ["Optical vibrations at Γ in cm⁻¹: 66 (×3). Its kinetic energy is 87% S and 13% Pb. In a polar crystal these are the transverse frequencies.", "Each element's frequency in cm⁻¹, if one of its atoms moved in every primitive cell, all in step, with the other atoms held, as a root mean square over sites and directions: Pb 24 and S 61. The root mean square of all the frequencies at Γ, with the three acoustic ones as zero, is 46 cm⁻¹."]}, "run_times": {"this_calculation": ["VASP, OFR2 forces in one displaced cell for Γ phonons, 2 runs (2 atoms, 9×9×9 k-mesh): 37 to 42 s each on 16 vCPUs (AMD EPYC)."]}}